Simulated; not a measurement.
{"formula": "Mo5O12F3", "space_group": "P1", "property": "a calculation that gave no result", "of": {"calculation": "a switching path"}, "method": {"name": "a switching path, for the crystal as relaxed in r²SCAN+U (U = 2.7 eV on Mo)", "program": "The DFT code for the ground state"}, "notes": ["The remaining notes are on the crystal's structure and ground state.", "The gap in r²SCAN+U may be too narrow, but a U on Mo or W can also open a gap in a crystal that is really a metal.", "r²SCAN+U can choose the wrong magnetic order, or give one to a crystal that really has none.", "A U can give moments to a compound with one d electron that really has none, as it does the metal SrVO₃, and VO₂, whose ions really pair."], "caution": "Some of these results are doubtful; see the notes after them.", "structure": {"cell": {"a": 5.524, "b": 6.68, "c": 8.439, "alpha": 76.7, "beta": 71.12, "gamma": 89.65}, "sites": [["Mo", "1a", 0, 0, 0], ["Mo", "1a", 0.1124, 0.8058, 0.5985], ["Mo", "1a", 0.4208, 0.6283, 0.1909], ["Mo", "1a", 0.5287, 0.4202, 0.7947], ["Mo", "1a", 0.7677, 0.2216, 0.3913], ["O", "1a", 0.0782, 0.9111, 0.7884], ["O", "1a", 0.1664, 0.8147, 0.0951], ["O", "1a", 0.2747, 0.7175, 0.3981], ["O", "1a", 0.281, 0.2125, 0.8922], ["O", "1a", 0.3677, 0.6072, 0.6961], ["O", "1a", 0.4774, 0.5112, 0.9924], ["O", "1a", 0.5896, 0.4313, 0.2904], ["O", "1a", 0.6697, 0.8264, 0.0884], ["O", "1a", 0.6823, 0.3137, 0.595], ["O", "1a", 0.8662, 0.6075, 0.6962], ["O", "1a", 0.8755, 0.1212, 0.1962], ["O", "1a", 0.9542, 0.0012, 0.4998], ["F", "1a", 0.0882, 0.4192, 0.2944], ["F", "1a", 0.4575, 0.024, 0.4909], ["F", "1a", 0.784, 0.2138, 0.8937]], "relaxed_in": "r²SCAN+U (U = 2.7 eV on Mo)", "starting_structure": "a calculated one from the Alexandria database"}, "ground_state": {"method": "r²SCAN+U", "program": "dft", "energy_above_hull_meV_per_atom": 4, "magnetic_order": "antiferromagnetic"}, "notes_on_the_results": {"notes": ["Those differ slightly, which adds to the error of any difference between the runs, and can by itself fail a check.", "The polarisation would be the change from a reference, a non-polar structure halfway to the reversed crystal, and each one that DFT was given couldn't be relaxed, or changed too far as it relaxed. The search found only far references, which take a large shear, or a shift of over 1.2 Å for some atom or 0.56 Å as a root mean square. A real crystal may well not switch by so long a route. Of five far references that were found, DFT was given only the one that a learned potential, PET-OMat, chose after relaxing each itself. No value here is the potential's."]}, "run_times": {"this_calculation": ["The learned potential PET-OMat, screening of polarisation-switching paths (40 atoms, 5 paths): 1.8 min on 4 vCPUs (AMD EPYC).", "r²SCAN+U relaxation, 3 runs (40 atoms, spin-polarised): from 5.2 min (45 k-points, 23 steps) to 30 min (45 k-points, 41 steps) on 16 vCPUs (AMD EPYC), summing to 43 min.", "r²SCAN+U single point (40 atoms, 72 k-points, spin-polarised): 2.0 min on 16 vCPUs (AMD EPYC).", "r²SCAN+U single point (40 atoms, 192 k-points, spin-polarised): 21 min on 16 vCPUs (AMD EPYC).", "Together these used 18 vCPU-hours."]}}